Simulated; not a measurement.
{"reaction": "TeH(NHMe) → TeH2 + HN=CH2", "what": "β-Hydride elimination from NHMe in hydrido(methylamido)tellurium, in the gas", "ligands": {"NHMe": "methylamido"}, "about": "Each species is calculated as one uncharged molecule in vacuum, in its lowest form found, whatever its form in a real solid, liquid or vapour. Molecules are chosen to fill series, and some have never been made.", "series": ["β-Hydride elimination from NHMe in MH(NHMe), in the gas", "β-Hydride elimination from X in TeHX, in the gas"], "method": {"program": "The DFT code, in Gaussian basis sets, with all electrons and scalar relativity (X2C).", "structures": "Shapes, conformers and spins were searched with the learned potential OrbMol-v2. The lowest few of each spin were then relaxed in PBE0-D3(BJ), which also gave the harmonic vibrations. That used x2c-TZVPPall on C and H, and the energies' basis on other atoms.", "energies": "Single points on those structures, each with a search for lower electronic states, in x2c-TZVPPall (quadruple zeta from K on) with added diffuse functions, and with no counterpoise correction. Open shells are unrestricted, and so is a singlet where that lowers it. Each species has the spin that is lowest in ωB97M-V, which is the main method. ωB97M(2) is a double hybrid.", "CCSD(T)": "On restricted Hartree–Fock orbitals, in x2c-TZVPPall, plus MP2's change on going to x2c-QZVPPall with added diffuse functions. Hf to Hg instead have cc-pwCVTZ-PP and cc-pwCVQZ-PP, with core potentials. The valence is correlated, with any shells just under it, and the rest is frozen. It isn't extrapolated to a complete basis.", "thermal_terms": "An ideal gas at 1 bar, of rigid rotors with PBE0-D3(BJ)'s unscaled harmonic vibrations. The entropy of modes under about 100 cm⁻¹ is damped by Grimme's formula. Only one conformer counts, so entropies and free energies of floppy molecules are rough. All the methods share these terms, and the spin–orbit shift.", "charges_and_bond_orders": "Intrinsic charges and spin populations come from the DFT code's own form of intrinsic atomic orbitals, and bond orders are Wiberg–Mayer indices in similar orbitals.", "spin_orbit_coupling": "Its shift is that of self-consistent two-component PBE0, in a triple-zeta basis with spin–orbit core potentials on heavy atoms. A light degenerate radical has its first-order lowering instead, and a free F, Cl or Br atom has its hydride's shift plus that lowering (an atom's from the DFT code's built-in PBE atom)."}, "check_against_measurements": "This kind of step is unchecked, as the check had no such case. On 16 measured enthalpies of reductive elimination (of H2, CH4, SiH4 or a halogen, mostly from groups 13 and 14), ωB97M-V is off by a mean of 11 kJ/mol (3.7%), and passes the marks that were set beforehand.", "check_of_the_search": "Of 139 random reactions that were searched again, with 2.5 times the effort and other random starts, 0 of 263 species and 2 of 32 saddles came out over 4 kJ/mol lower. The largest fall in a barrier was 41 kJ/mol (13%). The reaction enthalpies moved by a mean of 0.1 kJ/mol (0.04%). That leaves out 1 whose repeat hadn't ended.", "products_less_reactants": {"enthalpy_at_298_K_kJ_per_mol": {"ωB97M-V": 50.3, "PBE0-D3(BJ)": 63.0, "r²SCAN-D4": 56.0, "ωB97M(2)": 52.1, "CCSD(T)": 46.2}, "agreement": "The 5 values agree on its sign. They span 17 kJ/mol, or 33% of ωB97M-V's.", "its_parts_kJ_per_mol": {"ωB97M-V electronic energy": 67.9, "spin–orbit shift": 0.4, "PBE0-D3(BJ) zero-point energy": -23.1, "heating to 298 K": 5.0}, "PBE0-D3(BJ)_entropy_at_298_K_J_per_mol_K": 146, "ωB97M-V_Gibbs_energy_at_1_bar_kJ_per_mol": {"298 K": 7, "500 K": -23, "700 K": -52}, "D3(BJ)_dispersion's_part_of_PBE0's_value_kJ_per_mol": 7.1}, "barrier": {"path": "One step, in the reactant's spin, in which a hydrogen moves from the ligand's β carbon to the centre, through a four-membered ring. No other mechanism was searched, and one may be faster.", "no_result": "The learned potential OrbMol-v2 found a saddle point, but neither PBE0-D3(BJ) nor ωB97M-V gave one from it that joins these reactants and products. That doesn't show that there is none."}, "species": [{"species": "TeH(NHMe)", "name": "hydrido(methylamido)tellurium", "formula": "CH5NTe", "spin": "singlet", "starts_relaxed": {"by the learned potential": 24, "by DFT, until clearly higher": 3}, "in_PBE0-D3(BJ)": {"bonds_to_the_centre": [{"ligand": "H", "count": 1, "distances_Å": {"Te–H": 1.677}, "bond_order": 0.94, "relaxed_force_constant_N_per_m": 247, "ligand's_intrinsic_charge_e": -0.06}, {"ligand": "NHMe", "count": 1, "distances_Å": {"Te–N": 2.013}, "bond_order": 0.94, "relaxed_force_constant_N_per_m": 252, "ligand's_intrinsic_charge_e": -0.26}], "angles_degrees": {"H–Te–N": [98]}, "centre's_charge_e": {"intrinsic": 0.32, "Bader": 0.66}, "dipole_moment_D": 1.22, "highest_filled_level_eV": -6.28, "orbital_gap_eV": 5.21, "zero_point_energy_kJ_per_mol": 159.5, "entropy_at_298_K_J_per_mol_K": 309, "strongest_harmonic_infrared_bands_[cm⁻¹,km/mol]": [[511, 51], [744, 53], [2054, 93], [2996, 66], [3071, 30]], "atoms_Å": "Te 0.000 0.000 0.000; H -1.432 0.666 0.562; C -1.698 -1.142 -2.154; N -0.546 -0.293 -1.915; H -1.819 -1.284 -3.232; H -1.525 -2.120 -1.703; H -2.641 -0.748 -1.752; H -0.639 0.599 -2.380"}}, {"species": "TeH2", "name": "tellurium dihydride", "formula": "H2Te", "spin": "singlet", "starts_relaxed": {"by the learned potential": 8, "by DFT, until clearly higher": 3}, "in_PBE0-D3(BJ)": {"bonds_to_the_centre": [{"ligand": "H", "count": 2, "distances_Å": {"Te–H": 1.656}, "bond_order": 1.0, "relaxed_force_constant_N_per_m": 276, "ligand's_intrinsic_charge_e": -0.01}], "angles_degrees": {"H–Te–H": [90]}, "centre's_charge_e": {"intrinsic": 0.01, "Bader": 0.42}, "dipole_moment_D": 0.21, "highest_filled_level_eV": -6.61, "orbital_gap_eV": 5.82, "zero_point_energy_kJ_per_mol": 31.2, "entropy_at_298_K_J_per_mol_K": 228, "strongest_harmonic_infrared_bands_[cm⁻¹,km/mol]": [[885, 11], [2166, 65]], "atoms_Å": "Te 0.000 0.000 0.000; H -1.625 -0.121 -0.298; H 0.257 -1.462 -0.734"}}, {"species": "HN=CH2", "name": "methanimine", "formula": "CH3N", "smiles": "C=N", "spin": "singlet"}], "run_times": ["search over shapes, conformers and spins, with the learned potential OrbMol-v2, 3 runs (3 to 8 atoms): 14 to 24 s each on 4 vCPUs (AMD EPYC).", "PBE0-D3(BJ) relaxations and vibrations, in the DFT code, 3 runs (3 to 8 atoms): 26 to 117 s each on 4 vCPUs (AMD EPYC).", "single points in four functionals, with PBE0's charges and bond orders, in the DFT code, 3 runs (3 to 8 atoms): 13 to 50 s each on 4 vCPUs (AMD EPYC).", "PBE0 single points without and with spin–orbit coupling, in the DFT code, 3 runs (3 to 8 atoms): 3 to 6 s each on 4 vCPUs (AMD EPYC).", "CCSD(T) in a triple-zeta basis, and MP2 in a quadruple-zeta one, in the DFT code (8 atoms): 15 s on 8 vCPUs (AMD EPYC).", "CCSD(T) in a triple-zeta basis, and MP2 in a quadruple-zeta one, in the DFT code, 2 runs (3 to 5 atoms): 4 to 10 s each on 4 vCPUs (AMD EPYC).", "search for the saddle point, with the learned potential OrbMol-v2 (8 atoms): 112 s on 4 vCPUs (AMD EPYC).", "PBE0-D3(BJ) saddle search and vibrations, in the DFT code (8 atoms): 1,124 s on 4 vCPUs (AMD EPYC).", "ωB97M-V saddle search, relaxations and vibrations, in the DFT code (8 atoms): 2,371 s on 4 vCPUs (AMD EPYC)."]}